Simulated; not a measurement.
{"material": "amorphous BaSiO₃ on GaN", "family": "amorphous insulators on GaN and silicon carbide", "design": {"channel": "GaN", "host": "Ba", "guest": "Si", "share": 0.5, "nitrogen": 0}, "what": "one periodic stack of amorphous BaSiO₃ and GaN(0001), with two interfaces", "formula": "Ba22Ga120H18N120O75Si22", "method": "Quenched from the melt with the learned potential PET-MAD, and partly relaxed in r²SCAN with the channel's inner planes held. The barriers use this stack's line-up, HSE06 edges for the channel, and dielectric-dependent PBE0 edges for the vibrating glass. The channel is two mirrored halves, whose backs are capped with hydrogen and face each other across a gap.", "check_against_measurements": {"summary": "Barriers for holes were compared with 18 photoemission values from three groups, mostly of simple oxides on GaN. A change of insulator within one group's values was 0.63 eV off, against 1.03 eV for predicting no change, but among the metal oxides alone it was hardly better than predicting no change. Barriers for electrons failed the same check (1.6 eV off, no better than no change), and oxynitrides, the interface's own dipole and the other properties are unchecked.", "properties": {"barrier for holes": {"bar": "missed, with an error in a change of 0.63 eV, where 0.5 was allowed and predicting no change gives 1.03", "least_change_taken_as_resolved": "0.65 eV"}}, "failed": {"barrier for electrons": "an error in a change of 1.63 eV, against a bar of 0.50 and 1.60 for predicting no change"}}, "known_limit": "Against 12 measured cases on GaN and SiC, ten of this method's conduction edges were within about 0.8 eV, as often high as low. MgO's was about 3 eV too low, and that of an oxide of Al and Ti 1.5 eV too high. So a change in the barrier for electrons between insulators was no better than predicting none.", "caveats": ["By our own rule, a cell is partly crystallised if its cations' strongest Bragg peak is over half a perfect crystal's. Glassy ones have 0.15 to 0.4 of it, and some lie between.", "The hybrid's gaps of these glasses can miss those of real films by about 2 eV either way. Silica's is 9.9 eV against a measured 8.9 (Afanas'ev and Stesmans, 2000), and MgO's barriers on GaN are 2.3 eV for holes and 0.1 for electrons, against a measured 1.2 and 2.8 (Supardan and colleagues, 2019)."], "against_photoemission": "This very pair wasn't compared. In the check's SiO₂ on GaN, the barrier for holes is within 0.1 eV of the median of 2 series of measurements (whose values span 1.2 eV). This design may miss by another amount.", "quench_ps": 13.8, "partly_crystallised": false, "strongest_bragg_peak_of_the_cations": 0.196, "barriers_ev": {"electrons": 1.764, "holes": 1.985}, "r2scan_gap_at_one_k_point_ev": 2.179, "largest_force_left_ev_angstrom": 0.152, "structure_from_learned_potential": {"lattice_angstrom": [[9.567, 5.524, 0.0], [-9.567, 5.524, 0.0], [0.0, 0.0, 49.595]], "sites_fractional": [["Ga", 0.0139, 0.503, 0.5648], ["Ga", 0.1699, 0.8316, 0.57], ["Ga", 0.999, 0.9938, 0.5672], ["Ga", 0.1648, 0.328, 0.5616], ["Ga", 0.3557, 0.6735, 0.5627], ["Ga", 0.3376, 0.1677, 0.5647], ["Ga", 0.5035, 0.5055, 0.5696], ["Ga", 0.647, 0.8203, 0.5646], ["Ga", 0.5007, 0.0023, 0.5673], ["Ga", 0.6699, 0.3356, 0.5655], ["Ga", 0.8362, 0.6663, 0.5689], ["Ga", 0.8307, 0.1685, 0.5642], ["N", 0.1801, 0.671, 0.5536], ["N", 0.3316, 0.998, 0.5537], ["N", 0.165, 0.1621, 0.5531], ["N", 0.3336, 0.4941, 0.5535], ["N", 0.5026, 0.845, 0.5491], ["N", 0.5032, 0.3388, 0.5527], ["N", 0.6691, 0.6641, 0.5534], ["N", 0.8277, 0.9942, 0.5557], ["N", 0.6652, 0.168, 0.5523], ["N", 0.8426, 0.5015, 0.5543], ["N", 0.0032, 0.8309, 0.5542], ["N", 0.0023, 0.3311, 0.5511], ["Ga", 0.1687, 0.6688, 0.5139], ["Ga", 0.3329, 0.9983, 0.5144], ["Ga", 0.1666, 0.1648, 0.5131], ["Ga", 0.3349, 0.4996, 0.5131], ["Ga", 0.5008, 0.8359, 0.5115], ["Ga", 0.5007, 0.3348, 0.5138], ["Ga", 0.6672, 0.6653, 0.5141], ["Ga", 0.8324, 0.9986, 0.5143], ["Ga", 0.665, 0.1663, 0.5134], ["Ga", 0.8341, 0.5005, 0.5142], ["Ga", 0.0007, 0.8321, 0.5147], ["Ga", 0.9998, 0.3335, 0.5122], ["N", 0.0, 0.5, 0.5005], ["N", 0.1667, 0.8333, 0.5005], ["N", 0.0, 0.0, 0.5005], ["N", 0.1667, 0.3333, 0.5005], ["N", 0.3333, 0.6667, 0.5005], ["N", 0.3333, 0.1667, 0.5005], ["N", 0.5, 0.5, 0.5005], ["N", 0.6667, 0.8333, 0.5005], ["N", 0.5, 0.0, 0.5005], ["N", 0.6667, 0.3333, 0.5005], ["N", 0.8333, 0.6667, 0.5005], ["N", 0.8333, 0.1667, 0.5005], ["Ga", 0.0, 0.5, 0.461], ["Ga", 0.1667, 0.8333, 0.461], ["Ga", 0.0, 0.0, 0.461], ["Ga", 0.1667, 0.3333, 0.461], ["Ga", 0.3333, 0.6667, 0.461], ["Ga", 0.3333, 0.1667, 0.461], ["Ga", 0.5, 0.5, 0.461], ["Ga", 0.6667, 0.8333, 0.461], ["Ga", 0.5, 0.0, 0.461], ["Ga", 0.6667, 0.3333, 0.461], ["Ga", 0.8333, 0.6667, 0.461], ["Ga", 0.8333, 0.1667, 0.461], ["N", 0.1667, 0.6667, 0.4481], ["N", 0.3333, 1.0, 0.4481], ["N", 0.1667, 0.1667, 0.4481], ["N", 0.3333, 0.5, 0.4481], ["N", 0.5, 0.8333, 0.4481], ["N", 0.5, 0.3333, 0.4481], ["N", 0.6667, 0.6667, 0.4481], ["N", 0.8333, 1.0, 0.4481], ["N", 0.6667, 0.1667, 0.4481], ["N", 0.8333, 0.5, 0.4481], ["N", 0.0, 0.8333, 0.4481], ["N", 1.0, 0.3333, 0.4481], ["Ga", 0.1667, 0.6667, 0.4086], ["Ga", 0.3333, 1.0, 0.4086], ["Ga", 0.1667, 0.1667, 0.4086], ["Ga", 0.3333, 0.5, 0.4086], ["Ga", 0.5, 0.8333, 0.4086], ["Ga", 0.5, 0.3333, 0.4086], ["Ga", 0.6667, 0.6667, 0.4086], ["Ga", 0.8333, 1.0, 0.4086], ["Ga", 0.6667, 0.1667, 0.4086], ["Ga", 0.8333, 0.5, 0.4086], ["Ga", 0.0, 0.8333, 0.4086], ["Ga", 1.0, 0.3333, 0.4086], ["N", 0.0, 0.5, 0.3957], ["N", 0.1667, 0.8333, 0.3957], ["N", 0.0, 0.0, 0.3957], ["N", 0.1667, 0.3333, 0.3957], ["N", 0.3333, 0.6667, 0.3957], ["N", 0.3333, 0.1667, 0.3957], ["N", 0.5, 0.5, 0.3957], ["N", 0.6667, 0.8333, 0.3957], ["N", 0.5, 0.0, 0.3957], ["N", 0.6667, 0.3333, 0.3957], ["N", 0.8333, 0.6667, 0.3957], ["N", 0.8333, 0.1667, 0.3957], ["Ga", 0.0, 0.5, 0.3563], ["Ga", 0.1667, 0.8333, 0.3563], ["Ga", 0.0, 0.0, 0.3563], ["Ga", 0.1667, 0.3333, 0.3563], ["Ga", 0.3333, 0.6667, 0.3563], ["Ga", 0.3333, 0.1667, 0.3563], ["Ga", 0.5, 0.5, 0.3563], ["Ga", 0.6667, 0.8333, 0.3563], ["Ga", 0.5, 0.0, 0.3563], ["Ga", 0.6667, 0.3333, 0.3563], ["Ga", 0.8333, 0.6667, 0.3563], ["Ga", 0.8333, 0.1667, 0.3563], ["N", 0.1667, 0.6667, 0.3434], ["N", 0.3333, 1.0, 0.3434], ["N", 0.1667, 0.1667, 0.3434], ["N", 0.3333, 0.5, 0.3434], ["N", 0.5, 0.8333, 0.3434], ["N", 0.5, 0.3333, 0.3434], ["N", 0.6667, 0.6667, 0.3434], ["N", 0.8333, 1.0, 0.3434], ["N", 0.6667, 0.1667, 0.3434], ["N", 0.8333, 0.5, 0.3434], ["N", 0.0, 0.8333, 0.3434], ["N", 1.0, 0.3333, 0.3434], ["H", 0.3333, 1.0, 0.3228], ["H", 0.1667, 0.1667, 0.3228], ["H", 0.3333, 0.5, 0.3228], ["H", 0.5, 0.8333, 0.3228], ["H", 0.6667, 0.6667, 0.3228], ["H", 0.6667, 0.1667, 0.3228], ["H", 0.8333, 0.5, 0.3228], ["H", 0.0, 0.8333, 0.3228], ["H", 1.0, 0.3333, 0.3228], ["Ga", 0.9984, 0.5031, 0.0], ["Ga", 0.1641, 0.8365, 0.0022], ["Ga", 0.9972, 0.0027, 0.0013], ["Ga", 0.164, 0.3357, 0.0023], ["Ga", 0.3285, 0.6695, 0.9994], ["Ga", 0.3288, 0.1691, 0.0016], ["Ga", 0.5, 0.504, 0.0007], ["Ga", 0.6654, 0.8338, 0.0004], ["Ga", 0.4954, 0.0052, 0.9989], ["Ga", 0.6609, 0.334, 0.9993], ["Ga", 0.8288, 0.668, 0.9988], ["Ga", 0.8324, 0.1688, 0.9993], ["N", 0.1638, 0.6681, 0.014], ["N", 0.331, 0.0023, 0.0138], ["N", 0.1642, 0.1686, 0.0144], ["N", 0.332, 0.5046, 0.0126], ["N", 0.4971, 0.8373, 0.0112], ["N", 0.4975, 0.3365, 0.0134], ["N", 0.6656, 0.669, 0.0141], ["N", 0.8292, 0.0016, 0.0132], ["N", 0.6656, 0.1686, 0.012], ["N", 0.8291, 0.5005, 0.0116], ["N", 0.9948, 0.834, 0.0127], ["N", 0.9958, 0.3366, 0.0133], ["Ga", 0.1664, 0.6663, 0.0527], ["Ga", 0.3336, 0.0003, 0.0527], ["Ga", 0.1667, 0.1667, 0.0531], ["Ga", 0.3337, 0.5011, 0.0523], ["Ga", 0.4996, 0.8341, 0.0516], ["Ga", 0.5002, 0.3341, 0.0525], ["Ga", 0.667, 0.6671, 0.0526], ["Ga", 0.8326, 0.0003, 0.0524], ["Ga", 0.6669, 0.1669, 0.0517], ["Ga", 0.8327, 0.5001, 0.0516], ["Ga", 0.9987, 0.833, 0.0523], ["Ga", 0.9989, 0.3337, 0.0525], ["N", 0.0, 0.5, 0.0653], ["N", 0.1667, 0.8333, 0.0653], ["N", 0.0, 0.0, 0.0653], ["N", 0.1667, 0.3333, 0.0653], ["N", 0.3333, 0.6667, 0.0653], ["N", 0.3333, 0.1667, 0.0653], ["N", 0.5, 0.5, 0.0653], ["N", 0.6667, 0.8333, 0.0653], ["N", 0.5, 0.0, 0.0653], ["N", 0.6667, 0.3333, 0.0653], ["N", 0.8333, 0.6667, 0.0653], ["N", 0.8333, 0.1667, 0.0653], ["Ga", 0.0, 0.5, 0.1047], ["Ga", 0.1667, 0.8333, 0.1047], ["Ga", 0.0, 0.0, 0.1047], ["Ga", 0.1667, 0.3333, 0.1047], ["Ga", 0.3333, 0.6667, 0.1047], ["Ga", 0.3333, 0.1667, 0.1047], ["Ga", 0.5, 0.5, 0.1047], ["Ga", 0.6667, 0.8333, 0.1047], ["Ga", 0.5, 0.0, 0.1047], ["Ga", 0.6667, 0.3333, 0.1047], ["Ga", 0.8333, 0.6667, 0.1047], ["Ga", 0.8333, 0.1667, 0.1047], ["N", 0.1667, 0.6667, 0.1176], ["N", 0.3333, 1.0, 0.1176], ["N", 0.1667, 0.1667, 0.1176], ["N", 0.3333, 0.5, 0.1176], ["N", 0.5, 0.8333, 0.1176], ["N", 0.5, 0.3333, 0.1176], ["N", 0.6667, 0.6667, 0.1176], ["N", 0.8333, 1.0, 0.1176], ["N", 0.6667, 0.1667, 0.1176], ["N", 0.8333, 0.5, 0.1176], ["N", 0.0, 0.8333, 0.1176], ["N", 1.0, 0.3333, 0.1176], ["Ga", 0.1667, 0.6667, 0.1571], ["Ga", 0.3333, 1.0, 0.1571], ["Ga", 0.1667, 0.1667, 0.1571], ["Ga", 0.3333, 0.5, 0.1571], ["Ga", 0.5, 0.8333, 0.1571], ["Ga", 0.5, 0.3333, 0.1571], ["Ga", 0.6667, 0.6667, 0.1571], ["Ga", 0.8333, 1.0, 0.1571], ["Ga", 0.6667, 0.1667, 0.1571], ["Ga", 0.8333, 0.5, 0.1571], ["Ga", 0.0, 0.8333, 0.1571], ["Ga", 1.0, 0.3333, 0.1571], ["N", 0.0, 0.5, 0.17], ["N", 0.1667, 0.8333, 0.17], ["N", 0.0, 0.0, 0.17], ["N", 0.1667, 0.3333, 0.17], ["N", 0.3333, 0.6667, 0.17], ["N", 0.3333, 0.1667, 0.17], ["N", 0.5, 0.5, 0.17], ["N", 0.6667, 0.8333, 0.17], ["N", 0.5, 0.0, 0.17], ["N", 0.6667, 0.3333, 0.17], ["N", 0.8333, 0.6667, 0.17], ["N", 0.8333, 0.1667, 0.17], ["Ga", 0.0, 0.5, 0.2095], ["Ga", 0.1667, 0.8333, 0.2095], ["Ga", 0.0, 0.0, 0.2095], ["Ga", 0.1667, 0.3333, 0.2095], ["Ga", 0.3333, 0.6667, 0.2095], ["Ga", 0.3333, 0.1667, 0.2095], ["Ga", 0.5, 0.5, 0.2095], ["Ga", 0.6667, 0.8333, 0.2095], ["Ga", 0.5, 0.0, 0.2095], ["Ga", 0.6667, 0.3333, 0.2095], ["Ga", 0.8333, 0.6667, 0.2095], ["Ga", 0.8333, 0.1667, 0.2095], ["N", 0.1667, 0.6667, 0.2224], ["N", 0.3333, 1.0, 0.2224], ["N", 0.1667, 0.1667, 0.2224], ["N", 0.3333, 0.5, 0.2224], ["N", 0.5, 0.8333, 0.2224], ["N", 0.5, 0.3333, 0.2224], ["N", 0.6667, 0.6667, 0.2224], ["N", 0.8333, 1.0, 0.2224], ["N", 0.6667, 0.1667, 0.2224], ["N", 0.8333, 0.5, 0.2224], ["N", 0.0, 0.8333, 0.2224], ["N", 1.0, 0.3333, 0.2224], ["H", 0.3333, 1.0, 0.2429], ["H", 0.1667, 0.1667, 0.2429], ["H", 0.3333, 0.5, 0.2429], ["H", 0.5, 0.8333, 0.2429], ["H", 0.6667, 0.6667, 0.2429], ["H", 0.6667, 0.1667, 0.2429], ["H", 0.8333, 0.5, 0.2429], ["H", 0.0, 0.8333, 0.2429], ["H", 1.0, 0.3333, 0.2429], ["O", 0.859, 0.0462, 0.6379], ["Ba", 0.714, 0.7675, 0.6331], ["Si", 0.5592, 0.4352, 0.8119], ["O", 0.5031, 0.7066, 0.5914], ["O", 0.053, 0.0626, 0.7375], ["O", 0.7122, 0.4344, 0.8183], ["O", 0.1927, 0.1856, 0.869], ["O", 0.0599, 0.0384, 0.826], ["O", 0.0436, 0.1803, 0.9219], ["O", 0.7906, 0.8717, 0.7503], ["O", 0.9506, 0.3655, 0.6452], ["Si", 0.9562, 0.9101, 0.7485], ["O", 0.7036, 0.9856, 0.8577], ["Si", 0.7397, 0.9559, 0.7712], ["O", 0.39, 0.5653, 0.7148], ["O", 0.1362, 0.5191, 0.7341], ["O", 0.4428, 0.2686, 0.8123], ["O", 0.6584, 0.2024, 0.8446], ["O", 0.1506, 0.708, 0.9207], ["Si", 0.66, 0.6683, 0.951], ["Ba", 0.6749, 0.1609, 0.6378], ["O", 0.9697, 0.4521, 0.7753], ["O", 0.3408, 0.1679, 0.9648], ["O", 0.0902, 0.2711, 0.6126], ["Ba", 0.8425, 0.3295, 0.7249], ["Si", 0.3207, 0.8919, 0.8541], ["O", 0.487, 0.842, 0.7078], ["Si", 0.7645, 0.3801, 0.8447], ["O", 0.9196, 0.407, 0.8392], ["Si", 0.9369, 0.9079, 0.808], ["O", 0.6412, 0.6657, 0.9189], ["O", 0.9947, 0.9242, 0.877], ["O", 0.8788, 0.7673, 0.8242], ["Si", 0.4254, 0.6937, 0.6921], ["O", 0.9568, 0.7861, 0.7307], ["O", 0.1686, 0.8079, 0.6066], ["Ba", 0.9593, 0.609, 0.6376], ["Si", 0.4793, 0.1752, 0.9509], ["O", 0.1576, 0.8201, 0.9652], ["O", 0.8496, 0.2383, 0.5986], ["O", 0.072, 0.7872, 0.683], ["O", 0.3539, 0.0646, 0.755], ["O", 0.2196, 0.6838, 0.7761], ["O", 0.1966, 0.4314, 0.7815], ["Ba", 0.2565, 0.0042, 0.6424], ["O", 0.4654, 0.988, 0.8717], ["O", 0.8284, 0.9615, 0.7997], ["O", 0.6424, 0.3307, 0.6025], ["O", 0.7958, 0.1177, 0.7644], ["Si", 0.1333, 0.5217, 0.7678], ["O", 0.1435, 0.3174, 0.9657], ["Ba", 0.6234, 0.5357, 0.7335], ["O", 0.2126, 0.7436, 0.8694], ["Si", 0.0087, 0.1755, 0.9531], ["Si", 0.1565, 0.6825, 0.9531], ["O", 0.4585, 0.95, 0.6634], ["O", 0.8638, 0.172, 0.9622], ["O", 0.5082, 0.9822, 0.6032], ["Si", 0.64, 0.0797, 0.8673], ["O", 0.4885, 0.036, 0.9618], ["O", 0.7972, 0.6625, 0.962], ["Ba", 0.5247, 0.086, 0.7925], ["Si", 0.921, 0.7255, 0.6976], ["Ba", 0.3591, 0.7571, 0.626], ["O", 0.5777, 0.8723, 0.7777], ["Si", 0.2154, 0.4939, 0.7092], ["O", 0.5537, 0.5051, 0.7835], ["O", 0.2958, 0.6739, 0.9621], ["O", 0.2404, 0.9849, 0.8544], ["O", 0.0703, 0.4972, 0.6007], ["O", 0.349, 0.86, 0.8245], ["O", 0.6154, 0.263, 0.7452], ["O", 0.8237, 0.6642, 0.6051], ["O", 0.1361, 0.3405, 0.6985], ["O", 0.4944, 0.6781, 0.6655], ["Ba", 0.1365, 0.9827, 0.9251], ["O", 0.5361, 0.5179, 0.8371], ["Ba", 0.2663, 0.2383, 0.7687], ["Si", 0.0153, 0.1062, 0.6265], ["O", 0.7135, 0.1579, 0.8953], ["Ba", 0.2241, 0.8211, 0.7294], ["Ba", 0.3194, 0.4609, 0.9272], ["O", 0.4585, 0.1809, 0.9192], ["Ba", 0.9789, 0.2265, 0.8775], ["O", 0.4124, 0.2847, 0.7233], ["Ba", 0.3226, 0.3767, 0.6588], ["Ba", 0.0303, 0.6568, 0.8136], ["Si", 0.4608, 0.1752, 0.7323], ["Ba", 0.7283, 0.7271, 0.8679], ["O", 0.0202, 0.0026, 0.6042], ["O", 0.698, 0.0977, 0.6929], ["O", 0.0081, 0.0352, 0.9648], ["Si", 0.1162, 0.0288, 0.8571], ["O", 0.1171, 0.1278, 0.6519], ["Si", 0.5327, 0.9954, 0.6923], ["O", 0.1099, 0.484, 0.8949], ["O", 0.74, 0.4421, 0.8722], ["O", 0.3566, 0.1834, 0.6015], ["Si", 0.9895, 0.344, 0.6154], ["Ba", 0.4522, 0.2653, 0.8682], ["Ba", 0.9494, 0.2492, 0.8042], ["O", 0.4858, 0.2865, 0.646], ["O", 0.0078, 0.896, 0.7794], ["Ba", 0.4303, 0.6633, 0.8047], ["O", 0.5165, 0.5333, 0.9639], ["O", 0.826, 0.782, 0.684], ["Si", 0.2122, 0.6502, 0.8956], ["O", 0.0166, 0.5382, 0.9627], ["O", 0.4501, 0.0631, 0.7085], ["O", 0.4877, 0.4577, 0.6067], ["O", 0.6629, 0.8101, 0.9633], ["O", 0.8404, 0.5577, 0.7027], ["Ba", 0.5663, 0.9114, 0.9254], ["Si", 0.4982, 0.3181, 0.614], ["Ba", 0.9278, 0.0659, 0.6912], ["O", 0.6273, 0.3095, 0.9622], ["O", 0.2519, 0.6244, 0.6873], ["O", 0.3693, 0.6906, 0.9029], ["Ba", 0.8119, 0.408, 0.9214]]}, "structure_after_r2scan": {"lattice_angstrom": [[9.567, 5.524, 0.0], [-9.567, 5.524, 0.0], [0.0, 0.0, 49.595]], "sites_fractional": [["Ga", 0.014, 0.5018, 0.5644], ["Ga", 0.1705, 0.8298, 0.5694], ["Ga", 0.0023, 0.994, 0.567], ["Ga", 0.1642, 0.3266, 0.5632], ["Ga", 0.356, 0.6724, 0.5626], ["Ga", 0.3387, 0.1677, 0.5644], ["Ga", 0.5045, 0.5041, 0.5696], ["Ga", 0.6484, 0.8201, 0.5643], ["Ga", 0.4998, 1.0, 0.5674], ["Ga", 0.6709, 0.3347, 0.5651], ["Ga", 0.8367, 0.6662, 0.5683], ["Ga", 0.8315, 0.1679, 0.564], ["N", 0.1806, 0.6694, 0.5533], ["N", 0.3319, 0.9975, 0.5535], ["N", 0.1666, 0.1629, 0.5531], ["N", 0.3339, 0.4928, 0.5538], ["N", 0.5032, 0.8438, 0.5491], ["N", 0.5044, 0.3382, 0.5524], ["N", 0.6691, 0.6632, 0.5531], ["N", 0.8297, 0.9939, 0.5558], ["N", 0.665, 0.1661, 0.5523], ["N", 0.8432, 0.5013, 0.554], ["N", 0.0044, 0.8307, 0.5539], ["N", 0.0033, 0.3304, 0.5511], ["Ga", 0.169, 0.6687, 0.5138], ["Ga", 0.333, 0.9984, 0.5143], ["Ga", 0.1668, 0.1655, 0.5133], ["Ga", 0.3344, 0.4987, 0.5134], ["Ga", 0.5008, 0.8359, 0.5115], ["Ga", 0.5008, 0.3348, 0.5137], ["Ga", 0.667, 0.665, 0.514], ["Ga", 0.8326, 0.9985, 0.5144], ["Ga", 0.6648, 0.1659, 0.5135], ["Ga", 0.8342, 0.5006, 0.5141], ["Ga", 0.0008, 0.8322, 0.5145], ["Ga", 0.0003, 0.3334, 0.5124], ["N", 0.0, 0.5, 0.5005], ["N", 0.1667, 0.8333, 0.5005], ["N", 0.0, 0.0, 0.5005], ["N", 0.1667, 0.3333, 0.5005], ["N", 0.3333, 0.6667, 0.5005], ["N", 0.3333, 0.1667, 0.5005], ["N", 0.5, 0.5, 0.5005], ["N", 0.6667, 0.8333, 0.5005], ["N", 0.5, 0.0, 0.5005], ["N", 0.6667, 0.3333, 0.5005], ["N", 0.8333, 0.6667, 0.5005], ["N", 0.8333, 0.1667, 0.5005], ["Ga", 0.0, 0.5, 0.461], ["Ga", 0.1667, 0.8333, 0.461], ["Ga", 0.0, 0.0, 0.461], ["Ga", 0.1667, 0.3333, 0.461], ["Ga", 0.3333, 0.6667, 0.461], ["Ga", 0.3333, 0.1667, 0.461], ["Ga", 0.5, 0.5, 0.461], ["Ga", 0.6667, 0.8333, 0.461], ["Ga", 0.5, 0.0, 0.461], ["Ga", 0.6667, 0.3333, 0.461], ["Ga", 0.8333, 0.6667, 0.461], ["Ga", 0.8333, 0.1667, 0.461], ["N", 0.1667, 0.6667, 0.4481], ["N", 0.3333, 1.0, 0.4481], ["N", 0.1667, 0.1667, 0.4481], ["N", 0.3333, 0.5, 0.4481], ["N", 0.5, 0.8333, 0.4481], ["N", 0.5, 0.3333, 0.4481], ["N", 0.6667, 0.6667, 0.4481], ["N", 0.8333, 1.0, 0.4481], ["N", 0.6667, 0.1667, 0.4481], ["N", 0.8333, 0.5, 0.4481], ["N", 0.0, 0.8333, 0.4481], ["N", 1.0, 0.3333, 0.4481], ["Ga", 0.1667, 0.6667, 0.4086], ["Ga", 0.3333, 1.0, 0.4086], ["Ga", 0.1667, 0.1667, 0.4086], ["Ga", 0.3333, 0.5, 0.4086], ["Ga", 0.5, 0.8333, 0.4086], ["Ga", 0.5, 0.3333, 0.4086], ["Ga", 0.6667, 0.6667, 0.4086], ["Ga", 0.8333, 1.0, 0.4086], ["Ga", 0.6667, 0.1667, 0.4086], ["Ga", 0.8333, 0.5, 0.4086], ["Ga", 0.0, 0.8333, 0.4086], ["Ga", 1.0, 0.3333, 0.4086], ["N", 0.0, 0.5, 0.3957], ["N", 0.1667, 0.8333, 0.3957], ["N", 0.0, 0.0, 0.3957], ["N", 0.1667, 0.3333, 0.3957], ["N", 0.3333, 0.6667, 0.3957], ["N", 0.3333, 0.1667, 0.3957], ["N", 0.5, 0.5, 0.3957], ["N", 0.6667, 0.8333, 0.3957], ["N", 0.5, 0.0, 0.3957], ["N", 0.6667, 0.3333, 0.3957], ["N", 0.8333, 0.6667, 0.3957], ["N", 0.8333, 0.1667, 0.3957], ["Ga", 0.0, 0.5, 0.3563], ["Ga", 0.1667, 0.8333, 0.3563], ["Ga", 0.0, 0.0, 0.3563], ["Ga", 0.1667, 0.3333, 0.3563], ["Ga", 0.3333, 0.6667, 0.3563], ["Ga", 0.3333, 0.1667, 0.3563], ["Ga", 0.5, 0.5, 0.3563], ["Ga", 0.6667, 0.8333, 0.3563], ["Ga", 0.5, 0.0, 0.3563], ["Ga", 0.6667, 0.3333, 0.3563], ["Ga", 0.8333, 0.6667, 0.3563], ["Ga", 0.8333, 0.1667, 0.3563], ["N", 0.1667, 0.6667, 0.3434], ["N", 0.3333, 1.0, 0.3434], ["N", 0.1667, 0.1667, 0.3434], ["N", 0.3333, 0.5, 0.3434], ["N", 0.5, 0.8333, 0.3434], ["N", 0.5, 0.3333, 0.3434], ["N", 0.6667, 0.6667, 0.3434], ["N", 0.8333, 1.0, 0.3434], ["N", 0.6667, 0.1667, 0.3434], ["N", 0.8333, 0.5, 0.3434], ["N", 0.0, 0.8333, 0.3434], ["N", 1.0, 0.3333, 0.3434], ["H", 0.3333, 1.0, 0.3228], ["H", 0.1667, 0.1667, 0.3228], ["H", 0.3333, 0.5, 0.3228], ["H", 0.5, 0.8333, 0.3228], ["H", 0.6667, 0.6667, 0.3228], ["H", 0.6667, 0.1667, 0.3228], ["H", 0.8333, 0.5, 0.3228], ["H", 0.0, 0.8333, 0.3228], ["H", 1.0, 0.3333, 0.3228], ["Ga", 0.9984, 0.502, 0.9997], ["Ga", 0.1642, 0.8348, 0.0014], ["Ga", 0.997, 0.0019, 0.0012], ["Ga", 0.1637, 0.3345, 0.0018], ["Ga", 0.3291, 0.6684, 0.9994], ["Ga", 0.3288, 0.1679, 0.0011], ["Ga", 0.5001, 0.5029, 0.0009], ["Ga", 0.665, 0.8333, 0.0004], ["Ga", 0.4957, 0.0038, 0.9989], ["Ga", 0.6606, 0.3326, 0.9989], ["Ga", 0.8284, 0.6678, 0.9985], ["Ga", 0.8325, 0.1684, 0.9992], ["N", 0.1639, 0.6671, 0.0137], ["N", 0.3305, 0.001, 0.0135], ["N", 0.1646, 0.1678, 0.0141], ["N", 0.3317, 0.5032, 0.0124], ["N", 0.4969, 0.8363, 0.0114], ["N", 0.4975, 0.3351, 0.0132], ["N", 0.6657, 0.6685, 0.0141], ["N", 0.8294, 0.0013, 0.0131], ["N", 0.6659, 0.1679, 0.012], ["N", 0.8292, 0.5001, 0.0112], ["N", 0.9956, 0.8334, 0.0124], ["N", 0.9963, 0.3359, 0.0132], ["Ga", 0.1664, 0.6663, 0.0526], ["Ga", 0.3334, 0.0001, 0.0525], ["Ga", 0.1668, 0.1667, 0.0529], ["Ga", 0.3334, 0.5008, 0.0522], ["Ga", 0.4995, 0.834, 0.0517], ["Ga", 0.5001, 0.3338, 0.0524], ["Ga", 0.6671, 0.667, 0.0526], ["Ga", 0.8325, 0.0003, 0.0523], ["Ga", 0.6669, 0.1668, 0.0517], ["Ga", 0.8326, 0.5, 0.0515], ["Ga", 0.9988, 0.8329, 0.0521], ["Ga", 0.999, 0.3337, 0.0524], ["N", 0.0, 0.5, 0.0653], ["N", 0.1667, 0.8333, 0.0653], ["N", 0.0, 0.0, 0.0653], ["N", 0.1667, 0.3333, 0.0653], ["N", 0.3333, 0.6667, 0.0653], ["N", 0.3333, 0.1667, 0.0653], ["N", 0.5, 0.5, 0.0653], ["N", 0.6667, 0.8333, 0.0653], ["N", 0.5, 0.0, 0.0653], ["N", 0.6667, 0.3333, 0.0653], ["N", 0.8333, 0.6667, 0.0653], ["N", 0.8333, 0.1667, 0.0653], ["Ga", 0.0, 0.5, 0.1047], ["Ga", 0.1667, 0.8333, 0.1047], ["Ga", 0.0, 0.0, 0.1047], ["Ga", 0.1667, 0.3333, 0.1047], ["Ga", 0.3333, 0.6667, 0.1047], ["Ga", 0.3333, 0.1667, 0.1047], ["Ga", 0.5, 0.5, 0.1047], ["Ga", 0.6667, 0.8333, 0.1047], ["Ga", 0.5, 0.0, 0.1047], ["Ga", 0.6667, 0.3333, 0.1047], ["Ga", 0.8333, 0.6667, 0.1047], ["Ga", 0.8333, 0.1667, 0.1047], ["N", 0.1667, 0.6667, 0.1176], ["N", 0.3333, 1.0, 0.1176], ["N", 0.1667, 0.1667, 0.1176], ["N", 0.3333, 0.5, 0.1176], ["N", 0.5, 0.8333, 0.1176], ["N", 0.5, 0.3333, 0.1176], ["N", 0.6667, 0.6667, 0.1176], ["N", 0.8333, 1.0, 0.1176], ["N", 0.6667, 0.1667, 0.1176], ["N", 0.8333, 0.5, 0.1176], ["N", 0.0, 0.8333, 0.1176], ["N", 1.0, 0.3333, 0.1176], ["Ga", 0.1667, 0.6667, 0.1571], ["Ga", 0.3333, 1.0, 0.1571], ["Ga", 0.1667, 0.1667, 0.1571], ["Ga", 0.3333, 0.5, 0.1571], ["Ga", 0.5, 0.8333, 0.1571], ["Ga", 0.5, 0.3333, 0.1571], ["Ga", 0.6667, 0.6667, 0.1571], ["Ga", 0.8333, 1.0, 0.1571], ["Ga", 0.6667, 0.1667, 0.1571], ["Ga", 0.8333, 0.5, 0.1571], ["Ga", 0.0, 0.8333, 0.1571], ["Ga", 1.0, 0.3333, 0.1571], ["N", 0.0, 0.5, 0.17], ["N", 0.1667, 0.8333, 0.17], ["N", 0.0, 0.0, 0.17], ["N", 0.1667, 0.3333, 0.17], ["N", 0.3333, 0.6667, 0.17], ["N", 0.3333, 0.1667, 0.17], ["N", 0.5, 0.5, 0.17], ["N", 0.6667, 0.8333, 0.17], ["N", 0.5, 0.0, 0.17], ["N", 0.6667, 0.3333, 0.17], ["N", 0.8333, 0.6667, 0.17], ["N", 0.8333, 0.1667, 0.17], ["Ga", 0.0, 0.5, 0.2095], ["Ga", 0.1667, 0.8333, 0.2095], ["Ga", 0.0, 0.0, 0.2095], ["Ga", 0.1667, 0.3333, 0.2095], ["Ga", 0.3333, 0.6667, 0.2095], ["Ga", 0.3333, 0.1667, 0.2095], ["Ga", 0.5, 0.5, 0.2095], ["Ga", 0.6667, 0.8333, 0.2095], ["Ga", 0.5, 0.0, 0.2095], ["Ga", 0.6667, 0.3333, 0.2095], ["Ga", 0.8333, 0.6667, 0.2095], ["Ga", 0.8333, 0.1667, 0.2095], ["N", 0.1667, 0.6667, 0.2224], ["N", 0.3333, 1.0, 0.2224], ["N", 0.1667, 0.1667, 0.2224], ["N", 0.3333, 0.5, 0.2224], ["N", 0.5, 0.8333, 0.2224], ["N", 0.5, 0.3333, 0.2224], ["N", 0.6667, 0.6667, 0.2224], ["N", 0.8333, 1.0, 0.2224], ["N", 0.6667, 0.1667, 0.2224], ["N", 0.8333, 0.5, 0.2224], ["N", 0.0, 0.8333, 0.2224], ["N", 1.0, 0.3333, 0.2224], ["H", 0.3333, 1.0, 0.2429], ["H", 0.1667, 0.1667, 0.2429], ["H", 0.3333, 0.5, 0.2429], ["H", 0.5, 0.8333, 0.2429], ["H", 0.6667, 0.6667, 0.2429], ["H", 0.6667, 0.1667, 0.2429], ["H", 0.8333, 0.5, 0.2429], ["H", 0.0, 0.8333, 0.2429], ["H", 1.0, 0.3333, 0.2429], ["O", 0.8725, 0.0497, 0.6375], ["Ba", 0.7152, 0.7687, 0.6326], ["Si", 0.5479, 0.4071, 0.8127], ["O", 0.506, 0.7085, 0.5915], ["O", 0.0423, 0.0699, 0.7419], ["O", 0.6982, 0.4003, 0.8187], ["O", 0.1826, 0.1504, 0.8705], ["O", 0.0413, 0.011, 0.8273], ["O", 0.0388, 0.1743, 0.9213], ["O", 0.7829, 0.8578, 0.7495], ["O", 0.9516, 0.3633, 0.6448], ["Si", 0.9526, 0.9094, 0.7493], ["O", 0.675, 0.935, 0.8566], ["Si", 0.7219, 0.9322, 0.7708], ["O", 0.3857, 0.5578, 0.7151], ["O", 0.1374, 0.5299, 0.7335], ["O", 0.4295, 0.2412, 0.8116], ["O", 0.6468, 0.1636, 0.8437], ["O", 0.1587, 0.699, 0.9199], ["Si", 0.6574, 0.6674, 0.9511], ["Ba", 0.6744, 0.157, 0.6371], ["O", 0.9613, 0.439, 0.7733], ["O", 0.3399, 0.1646, 0.9641], ["O", 0.0913, 0.2709, 0.61], ["Ba", 0.8434, 0.3287, 0.7227], ["Si", 0.3105, 0.8635, 0.8537], ["O", 0.4923, 0.8369, 0.7081], ["Si", 0.7531, 0.3413, 0.8441], ["O", 0.9074, 0.3699, 0.8369], ["Si", 0.9208, 0.8865, 0.8079], ["O", 0.632, 0.6641, 0.9193], ["O", 0.9832, 0.8886, 0.8772], ["O", 0.8544, 0.7411, 0.8227], ["Si", 0.4276, 0.6882, 0.6923], ["O", 0.9676, 0.8026, 0.7287], ["O", 0.1694, 0.8013, 0.6058], ["Ba", 0.9593, 0.6077, 0.6365], ["Si", 0.4785, 0.1687, 0.9508], ["O", 0.1566, 0.8131, 0.9643], ["O", 0.8484, 0.2363, 0.5984], ["O", 0.0782, 0.7826, 0.6825], ["O", 0.3563, 0.0675, 0.7523], ["O", 0.2022, 0.68, 0.7771], ["O", 0.1959, 0.4326, 0.7798], ["Ba", 0.2634, 0.0002, 0.6401], ["O", 0.4506, 0.9599, 0.8726], ["O", 0.8174, 0.9457, 0.7988], ["O", 0.647, 0.3311, 0.602], ["O", 0.7644, 0.0917, 0.7645], ["Si", 0.1275, 0.5211, 0.7672], ["O", 0.1438, 0.313, 0.9651], ["Ba", 0.6329, 0.5336, 0.7357], ["O", 0.2002, 0.7129, 0.8679], ["Si", 0.0067, 0.1725, 0.9527], ["Si", 0.1577, 0.6756, 0.9526], ["O", 0.4638, 0.9375, 0.6629], ["O", 0.8647, 0.1751, 0.9617], ["O", 0.5001, 0.9763, 0.6034], ["Si", 0.6249, 0.0398, 0.8666], ["O", 0.4865, 0.0296, 0.9617], ["O", 0.798, 0.6679, 0.9617], ["Ba", 0.5114, 0.0625, 0.7914], ["Si", 0.9274, 0.7286, 0.6967], ["Ba", 0.3551, 0.7414, 0.6262], ["O", 0.5602, 0.8377, 0.7766], ["Si", 0.212, 0.4942, 0.7092], ["O", 0.5455, 0.4813, 0.7845], ["O", 0.2995, 0.6724, 0.9618], ["O", 0.2253, 0.9514, 0.8524], ["O", 0.0684, 0.4952, 0.6003], ["O", 0.3522, 0.84, 0.8245], ["O", 0.6157, 0.2739, 0.7423], ["O", 0.827, 0.6682, 0.6045], ["O", 0.1273, 0.3382, 0.7001], ["O", 0.498, 0.6671, 0.6665], ["Ba", 0.125, 0.97, 0.9254], ["O", 0.5235, 0.4852, 0.8384], ["Ba", 0.2749, 0.2412, 0.768], ["Si", 0.0292, 0.112, 0.6259], ["O", 0.7059, 0.1182, 0.894], ["Ba", 0.2263, 0.819, 0.7286], ["Ba", 0.3241, 0.4366, 0.9266], ["O", 0.4603, 0.1725, 0.9189], ["Ba", 0.973, 0.2039, 0.8756], ["O", 0.4088, 0.2773, 0.7179], ["Ba", 0.3513, 0.3606, 0.67], ["Ba", 0.0081, 0.6293, 0.8149], ["Si", 0.463, 0.175, 0.7295], ["Ba", 0.7129, 0.7062, 0.868], ["O", 0.0333, 0.0059, 0.6039], ["O", 0.7039, 0.0911, 0.6919], ["O", 0.0035, 0.0316, 0.9646], ["Si", 0.1034, 0.9959, 0.8575], ["O", 0.1338, 0.1382, 0.6511], ["Si", 0.5386, 0.9879, 0.6917], ["O", 0.0795, 0.4593, 0.8946], ["O", 0.7334, 0.4014, 0.8722], ["O", 0.362, 0.1842, 0.6011], ["Si", 0.9894, 0.3418, 0.615], ["Ba", 0.4452, 0.2335, 0.8681], ["Ba", 0.9457, 0.232, 0.7993], ["O", 0.4974, 0.2812, 0.6455], ["O", 0.9959, 0.8784, 0.7795], ["Ba", 0.4194, 0.6456, 0.8074], ["O", 0.5166, 0.5293, 0.964], ["O", 0.8365, 0.7844, 0.6812], ["Si", 0.1971, 0.6211, 0.8948], ["O", 0.0187, 0.5316, 0.9622], ["O", 0.4581, 0.0606, 0.7069], ["O", 0.4946, 0.4586, 0.6066], ["O", 0.6567, 0.8072, 0.9634], ["O", 0.8424, 0.5622, 0.7036], ["Ba", 0.535, 0.877, 0.9252], ["Si", 0.5031, 0.3186, 0.6138], ["Ba", 0.9338, 0.0636, 0.69], ["O", 0.6262, 0.3035, 0.9619], ["O", 0.2551, 0.6237, 0.6868], ["O", 0.3517, 0.6476, 0.9], ["Ba", 0.8132, 0.3656, 0.9211]]}, "definitions": "The barrier for holes is the channel's valence edge less the insulator's, and that for electrons is the insulator's conduction edge less the channel's. By our own rule, the glass's valence edge passes over one filled level for every 20 anions, which in oxides usually puts it 0.2 to 0.7 eV under the highest, and with nitrogen can put it further. Its conduction edge passes over up to as many empty levels that are spread over fewer than ten atoms.", "run_times": ["r²SCAN and HSE06 on the channel's crystal (4 atoms): 11 s on 16 vCPUs (Intel Xeon).", "melt, quench and vibrations of the glass with PET-MAD, 6 runs (105 atoms): 1,019 to 1,570 s each on 4 vCPUs (AMD EPYC, Intel Xeon).", "r²SCAN relaxation of the glass in the DFT code, 6 runs (105 atoms): 133 to 418 s each on 16 vCPUs (AMD EPYC).", "levels of the glass in the DFT code, once with HSE06 and twice with dielectric-dependent PBE0, 6 runs (105 atoms): 228 to 705 s each on 16 vCPUs (AMD EPYC, Intel Xeon).", "melt and quench of the insulator on the channel with PET-MAD, 10 runs (287 atoms): 777 to 1,509 s each on 16 vCPUs (AMD EPYC, Intel Xeon).", "r²SCAN relaxation of the stack in the DFT code, 10 runs (377 atoms): 373 to 1,423 s each on 16 vCPUs (AMD EPYC, Intel Xeon)."]}